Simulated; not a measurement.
{"formula": "YAg(SeO4)2", "space_group": "R-3", "property": "refractive index and optical absorption", "method": {"name": "r²SCAN by independent particles, moved to HSE06's gap, without excitons, local fields, phonons or spin–orbit coupling", "program": "dft", "known_error": "In our tests on 54 crystals with direct gaps over 1.2 eV, it missed the refractive index measured below the gap by 3% on average, while Abbe numbers were about a quarter too high, and absorption near the edge was often only half the measured."}, "notes": ["The remaining notes are on the crystal's structure and ground state.", "r²SCAN puts Cu's and Ag's filled d levels too high, so such a compound's gap is typically 0.8 to 1.5 eV too narrow, and can close."], "caution": "Some of these results are doubtful; see the notes after them.", "values": {"refractive_index_at_long_wavelengths": 1.79, "electronic_permittivity": 3.19, "refractive_index_at_589_nm": 1.81, "refractive_index_at_589_nm_by_polarisation": {"across c": 1.8, "along c": 1.83}, "birefringence_at_long_wavelengths": 0.022, "birefringence_at_589_nm": 0.023, "abbe_number": 49, "onset_of_direct_absorption_at_1_per_μm_eV": 5.35, "onset_above_band_gap_eV": 0.63, "onset_of_direct_absorption_at_10_per_μm_eV": 6.26, "direct_absorption_at_589_nm_per_μm": 0, "efficiency_of_an_ideal_solar_cell_0.5_μm_thick_by_direct_absorption_percent": 0.0}, "structure": {"cell": {"a": 5.141, "c": 21.967}, "sites": [["Ag", "3a", 0, 0, 0], ["Y", "3b", 0, 0, 0.5], ["Se", "6c", 0, 0, 0.2552], ["O", "6c", 0, 0, 0.3287], ["O", "18f", -0.0066, 0.2972, 0.228]], "relaxed_in": "r²SCAN", "starting_structure": "a calculated one from the Alexandria database"}, "ground_state": {"method": "r²SCAN", "program": "dft", "energy_above_hull_meV_per_atom": 50, "magnetic_order": "none"}, "notes_on_the_results": {"notes": ["Every transition is moved up by 1.43 eV, which makes the least direct gap 4.94 eV, as in HSE06. The band gap in HSE06 is 4.72 eV, and without phonons nothing is absorbed between the two.", "The transition across r²SCAN's least direct gap, at Γ, is forbidden or nearly so: its Kane energy 2|p|²/m is under 0.01 eV. The first transition at that point whose mean Kane energy is 1 eV or more lies 1.17 eV higher.", "Direct absorption that is under 1 per μm, but can still matter in a thick piece, begins at the least direct gap of 4.94 eV.", "Some polarisation reaches 1 per μm at 5.30 eV, and at 5.82 eV all of them do, a spread of 0.53 eV. By axis, it is first reached at 5.30 eV across c and 5.82 eV along c.", "Up to 12 eV, the mean ε₂, smoothed by 0.1 eV, has peaks of 3.5 at 9.0 eV, 4.2 at 10.7 eV and 4.1 at 11.7 eV.", "Spin–orbit coupling, which is left out, narrows the band gap by 0.06 eV, and may move the onsets by as much.", "The onsets share the error of HSE06's gap. In our tests on crystals other than halides to which it gave 4 to 6 eV, HSE06 missed 14 measured band gaps by 0.4 eV on average, nearly always too narrow, and 28 edges of absorption by as much, either way."]}, "run_times": {"this_property": ["HSE06 single point (12 atoms, 32 k-points): 8 s on 16 vCPUs (AMD EPYC).", "r²SCAN single point with independent-particle optics (12 atoms, 108 k-points, 97 bands, k·p interpolation between the k-points): 34 s on 4 vCPUs (AMD EPYC).", "r²SCAN single point with independent-particle optics (12 atoms, 108 k-points, 1 k-point for the optics, 27 empty bands): 11 s on 4 vCPUs (AMD EPYC).", "Together these used 5.1 vCPU-minutes."]}}